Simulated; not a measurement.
{"formula": "Sr2AgSi", "space_group": "R3m", "property": "magnetic ground state among collinear orders", "method": {"name": "r²SCAN+rVV10", "program": "dft", "known_error": "On metals with no moment on V to Ni or in an f shell in our tests, it told rightly whether a magnet has a net moment or is an antiferromagnet in 4 of 7, gave moments to 7 of 18 that have no magnetic order, and made weak magnets' moments several times too large. Its competing phases and elements may have used any of our builds. Put on one zero, their energies agreed within 0.13 meV per atom in nine of ten, but about one magnetic run in fifty ended in another state."}, "notes": ["The moments are spins alone, and a site's is that within a sphere whose radius is about 0.4 of its atom's shortest bond.", "A label such as Sr1 counts that element's sites, in the structure's order."], "caution": "Some of these results are doubtful; see the notes after them.", "structure": {"cell": {"a": 4.473, "c": 23.773}, "sites": [["Sr", "3a", 0, 0, 0], ["Sr", "3a", 0, 0, 0.1693], ["Ag", "3a", 0, 0, 0.4177], ["Si", "3a", 0, 0, 0.7522]], "relaxed_in": "r²SCAN+rVV10", "starting_structure": "a calculated one from the Alexandria database"}, "values": {"magnetic_order": "ferromagnetic", "kind_of_order_is_decided_in_this_method": false, "net_moment_μB_per_formula_unit": 0.7, "magnetisation_T": 0.06, "site_moments_μB": {"Sr1": 0.05, "Sr2": 0.04, "Si": 0.06}, "spin_polarisation_at_fermi_level_percent": -15, "list_of_orders": [{"order": "parallel spins", "energy_meV_per_magnetic_atom": 0}, {"order": "no moments", "energy_meV_per_magnetic_atom": 7.9}]}, "ground_state": {"method": "r²SCAN+rVV10", "program": "dft", "energy_above_hull_meV_per_atom": 92}, "notes_on_the_results": {"notes": ["By their coarse meshes of k-points, the list's energies can be several meV off.", "The polarisation is averaged over about 0.1 eV, and is negative since it favours the minority spin.", "The magnetic order is undecided, since no order with opposed spins was tried. The values are for parallel spins. DFT often gives a metal weak moments that the real one lacks, so this one's may not be real.", "This is the lowest state found from two collinear starts. The list's distances and energies, per Sr or Si atom, are from rougher runs with fewer k-points, on the structure relaxed from parallel spins. With the two compared states relaxed and with the full k-points, the best other state lies 4.7 meV per Sr or Si atom higher. Most of the moment lies outside the spheres of the atoms that count as magnetic, so these energies aren't couplings between those atoms' spins."]}}